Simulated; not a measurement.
{"formula": "Si3N4", "space_group": "P6_3/m", "property": "point defect", "of": {"defect": "interstitial Au"}, "method": {"name": "r²SCAN supercell at one k-point, searched from several starting structures in PBEsol, corrected for its size, and set against HSE06's band edges, with the energies of the states that are stable or nearly so from a larger supercell of 168 atoms", "program": "VASP 6.6.1, with our DFT code for the band edges and the permittivity, and pydefect 0.10.1 for the correction", "known_error": "Twenty-nine levels of Ti to Cu, nearly all in tetrahedral semiconductors, were 0.2 eV from measured ones on average, but both in gaps of over 3.5 eV were 0.8 too high; formation energies were 0.5 eV off for Schottky and Frenkel pairs, nearly all in halides, and a like calculation of neutral oxygen vacancies was 0.8 eV off; those tests had no larger supercell and no 4d or 5d guest."}, "notes": ["Where Au has a partly filled d or f shell, its levels are less sure, since r²SCAN misplaces such a shell.", "Spin–orbit coupling is left out, though it is strong in the 5d shell of Au, so any level or spin that involves that shell is less sure.", "The remaining notes are on the crystal's structure and ground state.", "The gap in r²SCAN is typically 20 to 30% too narrow, by our tests."], "caution": "Some of these results are doubtful; see the notes after them.", "structure": {"cell": {"a": 7.606, "c": 2.906}, "sites": [["Si", "6h", 0.1755, 0.4061, 0.25], ["N", "2c", "1/3", "2/3", 0.25], ["N", "6h", 0.3303, 0.2991, 0.25]], "relaxed_in": "r²SCAN", "starting_structure": "a measured one from the Crystallography Open Database"}, "values": {"host_band_gap_eV": 5.77, "stable_charges": [1, 0, -1], "transition_levels": [{"charges": "+1/0", "above_valence_band_eV": 3.18, "below_conduction_band_eV": 2.59}, {"charges": "0/-1", "above_valence_band_eV": 3.39, "below_conduction_band_eV": 2.38}], "formation_energy_with_fermi_level_at_valence_band_top_eV": {"+2": 1.74, "+1": 1.64, "0": 4.82, "-1": 8.21}, "formation_energy_with_fermi_level_in_mid_gap_eV": 4.53, "growth_for_these_energies": {"favours_the_defect": "most", "chemical_potentials_from_elements_at_0_K_eV": {"Au": 0.0}, "in_equilibrium_with": ["elemental Au"]}, "unpaired_electrons": {"+1": 0, "0": 1, "-1": 0}, "capture_of_a_carrier": {"charge_before": 0, "captures": "hole", "zero_phonon_line_eV": 3.18, "relaxation_energy_eV": 0.94, "mean_phonon_energy_meV": 73, "huang_rhys_factor": 12.7, "classical_barrier_to_nonradiative_capture_eV": 1.35, "emission_peak_if_radiative_eV": 2.24, "emission_width_at_300_K_eV": 0.65}}, "ground_state": {"method": "r²SCAN", "program": "our DFT code", "energy_above_hull_meV_per_atom": 0, "magnetic_order": "none"}, "notes_on_the_results": {"notes": ["Charges from +3 to −1 were calculated, in a supercell of 84 atoms whose images lie 9.6 Å apart. There, at one mean-value k-point, away from Γ, VASP relaxed 14 defect structures with PBEsol, and then, with r²SCAN, the best at each charge that the defect held. A relaxation stops, often at its first step in the second functional, once it is predicted to gain under 4 meV more in the first or 8 meV in the second, and that gain is counted. One that runs out of steps may have up to 50 meV left. The size correction (after Kumagai and Oba) uses a static permittivity of 7.7.", "Aligned by the mean electrostatic potential, HSE06's valence-band top lies 0.68 eV below r²SCAN's, and its conduction-band bottom 0.11 eV above r²SCAN's, whose gap is 4.98 eV with the supercell's settings. Unless it is said below, a deep level stays put while those edges move, so its depth changes by that edge's shift.", "With r²SCAN, VASP also relaxed the states that are stable or nearly so in a larger supercell, of 168 atoms whose images lie 13.2 Å apart, and corrected them likewise. That changed their energies by +0.04 eV at +2, +0.01 eV at +1, +0.03 eV at 0 and +0.04 eV at −1. The results include those changes, while the structures, the relaxation that follows a capture and any other state's energy are the first cell's. Counting from the valence-band top, the first cell alone gave (+1/0) at 3.17 eV; (0/−1) at 3.37 eV.", "At a charge of +1, it has 9 N at 2.37 to 2.86 Å and 3 Si at 2.75 Å. At a charge of 0, with one unpaired electron and 49% of the atoms' spin on one Au, it has 9 N at 2.54 to 2.88 Å and 9 Si at 2.68 to 3.09 Å. At a charge of −1, it has 9 Si at 2.62 to 3.11 Å and 9 N at 2.64 to 2.92 Å.", "At a charge of +3 it or the atoms near it can rearrange, but the best such structure that was found misses being stable by 0.56 eV where it comes nearest: it has 6 N at 2.33 to 2.55 Å.", "At a charge of 0 the defect can capture a hole from the valence-band top, which frees 3.18 eV. The atoms then move, by 1.4 amu^½ Å in mass-weighted distance, and give 0.94 eV to phonons, so the emission peaks at 2.24 eV. Of that relaxation, 0.26 eV is the correction for the cell's size, mostly for the ions' polarisation beyond it. The motion and its forces are only those within the cell. By the forces that set off that motion, the phonons' mean energy is 73 meV, and so the Huang–Rhys factor is 13. That makes the band 0.62 eV wide at half its height in the cold, and 0.65 eV at 300 K. The two states' parabolas cross 1.3 eV up, which is the classical barrier to capture without light. Any error in HSE06's gap passes into these energies. Stiff modes rule the phonons' mean energy, so the Huang–Rhys factor is a lower bound. This isn't the light of a transition within Au's own d or f shells, which wasn't calculated. The hole is taken from its band's edge, though by this method it first traps itself in this crystal, by 0.16 eV, which would lower the zero-phonon line by as much. In our tests in GaN, this method's emission peaks were 0.15 to 0.9 eV too low.", "These numbers aren't settled, and are only for information. With the Fermi level at the valence-band top, the formation energy came out at 2.20 eV at a charge of +3.", "The charge 0 is stable by only 0.10 eV, which is within this method's error, so it may not be stable at all. Each charge's spin was chosen at a k-point that splits degenerate levels, and in PBEsol unless another came close there, so a higher one may be the true one. Only its likeliest places were calculated, so a lower one may have been missed. Only the nearest neighbours are listed, so longer bonds may be left out. HSE06 often makes so wide a gap too narrow, by a few tenths of an eV or, in the widest, by over 2 eV, so levels may lie further from one edge or both than is given, and one just inside the true gap may be missed. The edges' error also passes into the formation energies of charged states, and of those with a shallow or localised carrier.", "The functionals r²SCAN, HSE06 and DD-RSH-CAM agree that this defect can turn positive (a donor level) or negative (an acceptor level), but not on its charges: in r²SCAN and HSE06 it is stable at a charge of +1, 0 and −1; in DD-RSH-CAM at +2, +1, 0 and −1. A level counts here however deep it is, and needn't dope the crystal. Of the levels that can be compared, (+1/0) differs most: r²SCAN, HSE06 and DD-RSH-CAM put it 55%, 58% and 60% of the way up their gaps, and differ by 5% of the gap. These results aren't independent: each hybrid starts from r²SCAN's structures and spins and tries no other charge, and r²SCAN takes HSE06's band edges.", "Across a series of dopants between the atoms in this crystal, r²SCAN, HSE06 and DD-RSH-CAM mostly agree on the trend of the levels that all three give as values. Among 9 dopants, 57 pairs of those levels have the same charges and lie at least 5% of the gap apart in some functional, and all three put 56 of these pairs in the same order. That leaves out any level that one of them doesn't settle, on which they may agree less. On whether a dopant can turn positive, negative, both or neither anywhere in the gap, they agree for 9 of the 9 whose stable charges all three give."]}, "run_times": {"this_property": ["Our DFT code, r²SCAN single point (14 atoms, 72 k-points): 5 s on 4 vCPUs (AMD EPYC).", "Our DFT code, HSE06 single point with band energies (14 atoms, 63 k-points, bands at 6 k-points): 34 s on 16 vCPUs (AMD EPYC).", "Our DFT code, r²SCAN single point with band energies (14 atoms, 160 k-points, bands at 4 k-points): 6 s on 4 vCPUs (AMD EPYC).", "Our DFT code, r²SCAN DFPT Γ-point phonons, permittivity and Born charges with their ground state (14 atoms, 72 k-points, further k-points of its own for the field's response): 18 s on 16 vCPUs (AMD EPYC).", "pydefect, finite-size charge corrections, 20 runs: 2 to 4 s each on 4 vCPUs (AMD EPYC), summing to 57 s.", "Its runs, timed or not, include those on the perfect crystal, and any on an element, but not those behind its hull of competing phases."]}}